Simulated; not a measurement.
{"formula": "La6As2P3Te", "space_group": "C2/m", "property": "electric field gradients and quadrupole couplings", "method": {"name": "r²SCAN+rVV10", "program": "dft", "known_error": "In our tests on 74 crystals, 83 quadrupole couplings of various elements lay typically 10% from the measured ones, and within 25% four times in five, though small ones can be far off."}, "notes": ["The gradients are for atoms at rest. Vzz is the tensor's principal value of largest size. A coupling is the size of eQVzz/h, for the isotope's tabulated quadrupole moment Q (Stone, IAEA, INDC(NDS)-0833, 2021). A site's number counts its element's sites in the structure's order.", "Spin–orbit coupling is left out, which can move the gradients at and beside Te. In our tests it moved some heavy elements' by next to nothing, and Bi's in Bi₂Se₃ by over half."], "caution": "Some of these results are doubtful; see the notes after them.", "values": {"sites": {"La1": {"Vzz_1e21_V_per_m2": 0.38, "asymmetry": 0.03, "isotope": "139La", "quadrupole_coupling_size_MHz": 1.92, "highest_NQR_line_MHz": 0.411}, "La2": {"Vzz_1e21_V_per_m2": 1.99, "asymmetry": 0.11, "isotope": "139La", "quadrupole_coupling_size_MHz": 9.9, "highest_NQR_line_MHz": 2.12}, "La3": {"Vzz_1e21_V_per_m2": -2.6, "asymmetry": 0.38, "isotope": "139La", "quadrupole_coupling_size_MHz": 12.9, "highest_NQR_line_MHz": 2.73}, "As": {"Vzz_1e21_V_per_m2": 0.38, "asymmetry": 0.85, "Vzz_axis": "at 36° to its shortest bond (to La)", "isotope": "75As", "quadrupole_coupling_size_MHz": 2.88, "highest_NQR_line_MHz": 1.6}, "P1": {"Vzz_1e21_V_per_m2": 0.99, "asymmetry": 0.28}, "P2": {"Vzz_1e21_V_per_m2": -0.57, "asymmetry": 0.08}, "Te": {"Vzz_1e21_V_per_m2": -1.26, "asymmetry": 0.14}}}, "structure": {"cell": {"a": 18.978, "b": 4.341, "c": 8.736, "beta": 103.45}, "sites": [["La", "4i", 0.1665, 0, 0.0857], ["La", "4i", 0.1738, 0, 0.5843], ["La", "4i", 0.4989, 0, 0.7694], ["As", "4i", 0.3338, 0, 0.1677], ["P", "2a", 0, 0, 0], ["P", "4i", 0.335, 0, 0.6671], ["Te", "2c", 0, 0, 0.5]], "relaxed_in": "r²SCAN+rVV10", "starting_structure": "a calculated one from the Alexandria database"}, "ground_state": {"method": "r²SCAN+rVV10", "program": "dft", "energy_above_hull_meV_per_atom": 4, "magnetic_order": "none"}, "notes_on_the_results": {"notes": ["At As, a coarser mesh of k-points changes the gradient by 23%.", "By Löwdin's projections, As's p orbital along the axis of Vzz holds 1.33 electrons, and the two across it 1.33 each on average. These counts move charge from anions to cations, so they compare only between sites with like neighbours, and to about 0.03 electron. In our tests an imbalance of under 0.2 electron followed the gradient poorly.", "At La1, La2, La3, P1, P2 and Te, a coarser mesh of k-points may change the gradient by up to a quarter, or by 0.04 × 10²¹ V/m² where it is small.", "Where the asymmetry is near 1, Vzz's sign and axis say little."]}, "run_times": {"this_property": ["r²SCAN+rVV10 single point with electric field gradients, 2 runs (12 atoms): 17 s (288 k-points) and 28 s (600 k-points) on 16 vCPUs (AMD EPYC).", "r²SCAN+rVV10 single point (12 atoms, 288 k-points): 22 s on 16 vCPUs (AMD EPYC).", "Together these used 18 vCPU-minutes."]}}